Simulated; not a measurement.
{"formula": "Li2USn3Se6", "space_group": "C2/m", "property": "effective masses", "method": {"name": "r²SCAN+rVV10 without spin–orbit coupling or phonons, as the bare bands' conductivity masses, averaged over each edge's carriers at 300 K", "program": "The DFT code and BoltzTraP2 26.3.1"}, "notes": ["A carrier's mass is the harmonic mean over directions.", "The distance to the next band is the least at one k-point, among the states within 0.1 eV of the edge.", "The moments are held in their order, which a real crystal may have lost at 300 K. Another order, even of nearly the same energy, can halve or double a heavy mass.", "In reality an actinide's 5f bands are much changed by spin–orbit coupling and by correlation, which are left out, so the figures for any edge that is made of them are only a rough guide.", "The remaining notes are on the crystal's structure and ground state.", "A partly filled 5f shell has several states in r²SCAN, and a calculation can end in one that is up to 0.1 eV per atom above the lowest, with another gap and another ranking of the magnetic orders.", "The ground state's moments on uranium are the spins alone, without the orbital moments that spin–orbit coupling brings. The real moments on uranium, and their order, may be quite different, or they may vanish.", "r²SCAN puts the filled 5f levels of uranium too high and the empty ones too low, so the real gap may be much wider than r²SCAN's.", "r²SCAN+rVV10 can choose the wrong magnetic order, or give one to a crystal that really has none."], "caution": "Some of these results are doubtful; see the notes after them.", "values": {"electron_mass_mₑ": 7.7, "electron_masses_by_direction_mₑ": {"at 2° from [101]": 5.0, "along b": 7.9, "at 4° from [10−1]": 16}, "electron_density_of_states_mass_mₑ": 11, "effective_density_of_conduction_states_at_300_K_per_cm3": 8.8e+20, "distance_to_the_next_conduction_band_of_its_spin_eV": 0.0, "hole_mass_mₑ": 0.46, "hole_masses_by_direction_mₑ": {"at 4° from c": 0.32, "at 4° from the normal to the bc plane": 0.48, "along b": 0.73}, "hole_density_of_states_mass_mₑ": 0.45, "effective_density_of_valence_states_at_300_K_per_cm3": 7.7e+18, "distance_to_the_next_valence_band_of_its_spin_eV": 0.44}, "structure": {"cell": {"a": 7.09, "b": 12.279, "c": 7.351, "beta": 108.08}, "sites": [["Li", "4g", 0, 0.3228, 0], ["U", "2a", 0, 0, 0], ["Sn", "2d", 0, 0.5, 0.5], ["Sn", "4h", 0, 0.1639, 0.5], ["Se", "4i", 0.2413, 0, 0.7504], ["Se", "8j", 0.2419, 0.1618, 0.2289]], "relaxed_in": "r²SCAN+rVV10", "starting_structure": "a calculated one from the Alexandria database"}, "ground_state": {"method": "r²SCAN+rVV10", "program": "dft", "energy_above_hull_meV_per_atom": 54, "magnetic_order": "antiferromagnetic"}, "notes_on_the_results": {"notes": ["The gap of these bands, 0.47 eV, is well under HSE06's, 1.29, so their edges may be other states than the real ones, or have other shapes.", "The magnetic cell is twice as large as the crystal's primitive cell. That folds the bands, so the next band can be the same one, brought from another wavevector.", "The remaining notes are on the crystal's structure and ground state.", "The ground state's band edges weren't searched for again with spin–orbit coupling, so its gap with that may be too wide."], "on_the_method": {"known_error": "We have no test on magnets or on bands as narrow as its electrons', whose masses depend strongly on the functional, and whose real carriers often hop as small polarons."}}, "run_times": {"this_property": ["r²SCAN+rVV10 single point with band energies, 7 runs (24 atoms, 80 k-points, spin-polarised): from 27 s (bands at 1 k-point) to 4.1 min (bands at 320 k-points) on 16 vCPUs (Intel Xeon), summing to 15 min.", "BoltzTraP2, band interpolation and Boltzmann transport (24 atoms, 10 bands, 544 irreducible k-points): 14 s on 4 vCPUs (Intel Xeon).", "Together these used 4.0 vCPU-hours."]}}